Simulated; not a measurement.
{"formula": "CaAgW2O8", "space_group": "P-1", "property": "Bader charges", "method": {"name": "r²SCAN, with Bader's analysis of the density", "program": "our DFT code", "known_error": "In our tests on over 100 crystals, our DFT code's and VASP's mean charges of an element differed by 0.01 e in the median, and by about 0.3 e at most, in perchlorates, where our DFT code's match a calculation with all the electrons."}, "notes": ["Sites are numbered by element in the order of the structure's list, and are given only where an element's atoms differ by 0.05 e or more.", "A Bader charge is not an oxidation state: in a salt it's usually smaller, and in an alloy it also counts how the atoms share the space.", "Our own script averages the atoms' charges, and gives any maximum of the density on a bond between two like atoms of a non-metal or metalloid to those atoms.", "The values leave out spin–orbit coupling.", "The remaining notes are on the crystal's structure and ground state.", "r²SCAN can choose the wrong magnetic order, or give one to a crystal that really has none."], "caution": "The crystal's structure or ground state is in some doubt; see the notes after the results.", "structure": {"cell": {"a": 4.986, "b": 5.954, "c": 6.209, "alpha": 66.36, "beta": 69.02, "gamma": 88.78}, "sites": [["Ag", "1a", 0, 0, 0], ["Ca", "1e", 0.5, 0.5, 0], ["W", "2i", 0.2513, 0.8191, 0.4911], ["O", "2i", 0.1355, 0.1863, 0.3121], ["O", "2i", 0.235, 0.7578, 0.234], ["O", "2i", 0.2951, 0.536, 0.7071], ["O", "2i", 0.356, -0.0016, 0.6944]], "relaxed_in": "r²SCAN", "starting_structure": "a calculated one from the Alexandria database"}, "values": {"mean_charges_e": {"Ag": 1.09, "Ca": 1.67, "W": 3.08, "O": -1.12}, "charges_of_unlike_sites_e": {"O1": -1.21, "O2": -1.06, "O3": -1.05, "O4": -1.14}, "mean_basin_volumes_Å3": {"Ag": 16.2, "Ca": 12.2, "W": 9.1, "O": 13.7}}, "ground_state": {"method": "r²SCAN", "program": "our DFT code", "energy_above_hull_meV_per_atom": 32, "magnetic_order": "antiferromagnetic"}, "notes_on_the_results": {"notes": ["The remaining notes are on the crystal's structure and ground state.", "Without a U, the gap in r²SCAN of a compound with moments on an open d shell can be several times too narrow."]}, "run_times": {"this_property": ["Our DFT code, r²SCAN single point with Bader charges (24 atoms, 320 k-points, spin-polarised): 2.2 min on 16 vCPUs (AMD EPYC)."]}}